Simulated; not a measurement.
{"formula": "La5AsTe4", "space_group": "I4/mmm", "property": "Bader charges", "method": {"name": "r²SCAN+rVV10, with Bader's analysis of the density", "program": "our DFT code", "known_error": "In our tests on over 100 crystals, our DFT code's and VASP's mean charges of an element differed by 0.01 e in the median, and by about 0.3 e at most, in perchlorates, where our DFT code's match a calculation with all the electrons."}, "notes": ["Sites are numbered by element in the order of the structure's list, and are given only where an element's atoms differ by 0.05 e or more.", "A Bader charge is not an oxidation state: in a salt it's usually smaller, and in an alloy it also counts how the atoms share the space.", "Our own script averages the atoms' charges, and gives any maximum of the density on a bond between two like atoms of a non-metal or metalloid to those atoms.", "Electrons between the atoms, as in an electride, count as an atom's unless the density has a maximum there.", "The values leave out spin–orbit coupling."], "values": {"mean_charges_e": {"La": 1.52, "As": -1.82, "Te": -1.45}, "charges_of_unlike_sites_e": {"La1": 1.59, "La2": 1.48, "La3": 1.53, "Te1": -1.42, "Te2": -1.48}, "mean_basin_volumes_Å3": {"La": 24.5, "As": 38.2, "Te": 42.0}}, "structure": {"cell": {"a": 4.52, "c": 32.171}, "sites": [["La", "2a", 0, 0, 0], ["La", "4e", 0, 0, 0.2034], ["La", "4e", 0, 0, 0.4073], ["As", "2b", 0, 0, 0.5], ["Te", "4e", 0, 0, 0.101], ["Te", "4e", 0, 0, 0.3042]], "relaxed_in": "r²SCAN+rVV10", "starting_structure": "a calculated one from the Alexandria database"}, "ground_state": {"method": "r²SCAN+rVV10", "program": "our DFT code", "energy_above_hull_meV_per_atom": 22, "magnetic_order": "none"}, "run_times": {"this_property": ["Our DFT code, r²SCAN+rVV10 single point with Bader charges (10 atoms, 256 k-points): 56 s on 4 vCPUs (AMD EPYC)."]}}